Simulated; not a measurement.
{"formula": "PaS2I", "space_group": "Pmmn", "property": "lattice thermal conductivity", "of": {"temperature_K": 600}, "method": {"name": "the phonons' Boltzmann equation with three-phonon, four-phonon and isotope scattering, and wave-like tunnelling between branches, on forces from r²SCAN+rVV10", "program": "The DFT code, phono3py 4.13 and FourPhonon 1.3, with our own scripts for the force constants", "known_error": "In our test of r²SCAN+rVV10 near 300 K on 14 crystals of layers or chains, and none of molecules, it was typically a factor of 1.4 from the measured value, and mostly too high."}, "notes": ["The crystal is taken as perfectly ordered, and any mixing of its elements on one kind of site, as in a solid solution, would usually lower the conductivity, and greatly if their masses differ widely.", "The conductivity is a mean over directions, for the perfect lattice as it is at 0 K, whether or not that survives to this temperature.", "The force constants were fitted to the forces in 140 randomly displaced supercells, with Born charges found by perturbation theory with r²SCAN.", "Across weak bonds the value is the least sure: in three layered crystals, other random supercells moved it by 11 to 24%, and the ratio of the best direction to the worst by up to 37%.", "The strongest bonds set the cubic forces' share, which says little of a loosely held atom.", "The carriers' medians are weighted by the heat that each mode carries, and that of the free path needn't be the product of the other two. These medians follow whichever modes still carry the heat, so more scattering can raise them.", "The carriers' speed along a direction is only its part that way, and the figures that name no direction are of the mean.", "Branches are counted from the lowest at each wavevector.", "The phonons' mesh has 1,309 wavevectors, and a listed mode's share of the heat is that of all its equivalent wavevectors together. The modes nearest Γ also stand for the longer waves that the mesh misses, so their shares, and those of the lowest frequencies, depend on the mesh. The four-phonon rates are sampled at random, so the lifetime and share of a mode that is scattered mostly that way can be far off.", "Tunnelling between branches is in the conductivity, and is left out of the shares of the heat and of the medians.", "Pa is taken as one isotope, and the defects that radioactive decay leaves in a real crystal, which lower its conductivity, are left out.", "Wavevectors q are in the reciprocal axes of the conventional cell.", "The vibrations are calculated without spin–orbit coupling, which can shift them with such heavy atoms.", "The remaining notes are on the crystal's structure and ground state.", "Few compounds of Pa have been made, so a missing competing phase is likelier than usual.", "The ground state's two gaps alone don't show whether spin–orbit coupling has inverted the bands.", "With spin–orbit coupling a gap in r²SCAN+rVV10 is usually too narrow, unless the bands are inverted, so it needn't be nearer the real one than the gap without."], "caution": "The crystal's structure or ground state is in some doubt; see the notes after the results.", "structure": {"origin_choice": 2, "cell": {"a": 4.202, "b": 6.655, "c": 8.534}, "sites": [["Pa", "2a", 0.25, 0.25, 0.1068], ["S", "4e", 0.25, 0.4993, 0.852], ["I", "2a", 0.25, 0.25, 0.4481]], "relaxed_in": "r²SCAN+rVV10", "starting_structure": "a calculated one from the Alexandria database"}, "values": {"conductivity_W_per_m_K": 1.7, "conductivity_by_axis_W_per_m_K": {"a": 2.6, "b": 2.0, "c": 0.48}, "isotopically_pure_conductivity_W_per_m_K": 1.7, "conductivity_in_100_nm_grains_W_per_m_K": 1.4, "conductivity_by_axis_within_one_100_nm_grain_W_per_m_K": {"a": 2.2, "b": 1.7, "c": 0.38}, "frequency_below_which_heat_is_carried_in_100_nm_grains_cm-1": {"50%": 50, "90%": 214}, "percent_of_heat_by_the_lowest_three_branches_in_100_nm_grains": 52, "lattice_thermal_diffusivity_mm2_per_s": 1.3, "isochoric_heat_capacity_MJ_per_m3_K": 1.36, "heat_carriers": {"median_free_path_nm": 11, "median_speed_km_per_s": 1.6, "median_lifetime_ps": 7.4, "percent_of_heat_capacity_that_carries_half_the_heat": 3.9}, "heat_carriers_along_the_best_direction": {"median_speed_km_per_s": 1.4, "median_lifetime_ps": 7.0, "percent_of_heat_capacity_that_carries_half_the_heat": 2.9}, "heat_carriers_along_the_worst_direction": {"median_speed_km_per_s": 0.89, "median_lifetime_ps": 12, "percent_of_heat_capacity_that_carries_half_the_heat": 0.43}, "frequency_below_which_heat_is_carried_cm-1": {"50%": 43, "90%": 197}, "percent_of_heat_by_frequency_cm-1": {"0 to 25": 25, "25 to 50": 32, "50 to 75": 13, "75 to 100": 15, "100 to 125": 5, "125 to 150": 0, "150 to 175": 1, "175 to 200": 1, "200 to 225": 3, "225 to 250": 3, "over 250": 4}, "percent_of_heat_by_branch": {"1": 16, "2": 20, "3": 23, "4": 5, "5": 3, "6": 1, "7 to 24": 33}, "modes_that_carry_the_most_heat": [{"branch": 3, "at": "q = (1/17, 0, 0)", "equivalent_wavevectors": 2, "frequency_cm-1": 17, "speed_km_per_s": 3.5, "lifetime_ps": 57, "percent_of_heat": 2.1}, {"branch": 3, "at": "q = (0, 1/11, 0)", "equivalent_wavevectors": 2, "frequency_cm-1": 16, "speed_km_per_s": 3.4, "lifetime_ps": 50, "percent_of_heat": 1.7}, {"branch": 2, "at": "q = (1/17, 1/11, 0)", "equivalent_wavevectors": 4, "frequency_cm-1": 15, "speed_km_per_s": 2.2, "lifetime_ps": 58, "percent_of_heat": 1.4}, {"branch": 3, "at": "q = (1/17, 1/11, 1/7)", "equivalent_wavevectors": 8, "frequency_cm-1": 25, "speed_km_per_s": 3.0, "lifetime_ps": 13, "percent_of_heat": 1.2}, {"branch": 3, "at": "q = (1/17, 1/11, 0)", "equivalent_wavevectors": 4, "frequency_cm-1": 22, "speed_km_per_s": 3.2, "lifetime_ps": 22, "percent_of_heat": 1.2}, {"branch": 3, "at": "q = (1/17, 0, 1/7)", "equivalent_wavevectors": 4, "frequency_cm-1": 20, "speed_km_per_s": 3.2, "lifetime_ps": 19, "percent_of_heat": 1.1}, {"branch": 2, "at": "q = (1/17, 1/11, 1/7)", "equivalent_wavevectors": 8, "frequency_cm-1": 18, "speed_km_per_s": 2.1, "lifetime_ps": 24, "percent_of_heat": 1.1}, {"branch": 3, "at": "q = (2/17, 1/11, 1/7)", "equivalent_wavevectors": 8, "frequency_cm-1": 37, "speed_km_per_s": 2.9, "lifetime_ps": 13, "percent_of_heat": 0.9}], "heat_capacity_weighted_anharmonic_linewidth_percent_of_frequency": 2.5, "cubic_forces_at_classical_thermal_displacements_percent_of_harmonic": 24, "four_phonon_percent_of_heat_carrying_phonons_scattering": 19, "tunnelling_percent_of_conductivity": 4}, "ground_state": {"method": "r²SCAN+rVV10", "program": "dft", "energy_above_hull_meV_per_atom": 0, "magnetic_order": "none"}, "notes_on_the_results": {"notes": ["The conductivity would be 42% higher without four-phonon scattering, and 6% lower in the relaxation-time approximation. The rise without four-phonon scattering is more than those collisions' share suggests, partly since it rests on modes with little other scattering, which are sampled coarsely.", "Our own correction for the longest sound waves, which phono3py's mesh samples poorly, gives 6% of the conductivity.", "The grains' walls are taken to scatter every phonon. The conductivity in grains includes 0.07 W/(m K) of tunnelling, which was calculated again with the walls' scattering added to the modes' widths. The values by axis within one grain include tunnelling.", "Tunnelling isn't calculated again for the mean values without four-phonon scattering and with one isotope of each element, but is held at 0.07 W/(m K).", "By the fitted force constants, the lowest optical mode at Γ is 45 cm⁻¹, moving the atoms mostly along b, with 69% of its kinetic energy on I and 24% on Pa; and the lowest mode of the waves that double the cell, at q = (0, 0, 1/2), is 19 cm⁻¹, moving the atoms mostly along a, with 65% of its kinetic energy on Pa, 18% on I and 17% on S. Under 40 cm⁻¹ the fit can be off by tens of cm⁻¹, and can hide a weak instability. A mode can be low because its atoms are heavy, so these shares needn't show which atom is held most loosely.", "A separate calculation of its harmonic spectrum, by frozen waves, found no imaginary mode at its own wavevectors.", "The remaining notes are on the crystal's structure and ground state.", "The crystal's relaxation moved far from the starting structure.", "At its size, the gap in r²SCAN+rVV10 is typically 20 to 40% too narrow, by our tests, and can be under half the real one."]}, "run_times": {"this_property": ["Drawing of randomly displaced supercells: 1 s on 4 vCPUs (AMD EPYC).", "r²SCAN+rVV10 single point, 138 runs: from 7 s (24 atoms, 12 k-points) to 48 s (40 atoms, 8 k-points) on 16 vCPUs (Intel Xeon), summing to 39 min.", "r²SCAN+rVV10 single point, 6 runs (24 atoms, 8 k-points): 24 to 35 s each on 4 vCPUs (Intel Xeon), summing to 2.7 min.", "r²SCAN DFPT permittivity and Born charges with their ground state (8 atoms, 96 k-points, 384-point k-mesh for the field's response in a reduced basis, 576-point k-mesh for the sum of the electric susceptibility): 2.6 min on 16 vCPUs (Intel Xeon).", "phono3py and FourPhonon, phonon Boltzmann transport with three-phonon scattering and randomly sampled four-phonon processes, after a fit of force constants to given forces (8 atoms, 1,309 three-phonon q-points): 3.5 min on 16 vCPUs (Intel Xeon).", "Together these used 12 vCPU-hours."]}}